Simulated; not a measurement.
{"formula": "PaHBr6", "space_group": "P-1", "property": "relaxed structure and formation energy", "method": {"name": "r²SCAN+rVV10", "program": "dft", "known_error": "On molecular and organic crystals with hydrogen in our tests, none with a Hubbard U, it put 14 formation energies 0.1 eV per atom below their measured enthalpies, and made volumes 5% too small, on average. Its competing phases and elements may have used any of our builds. Put on one zero, their energies agreed within 0.13 meV per atom in nine of ten, but about one magnetic run in fifty ended in another state."}, "notes": ["DFT took every step of the relaxation. No distortion of lower symmetry was looked for, except any that an order of spins or orbitals brings, so the crystal may be unstable against one.", "The values with spin–orbit coupling rest on a further run, with no atom moved. All the others leave it out. With Pa to Cm we haven't tested the coupling's effect on the formation energy against measurement, and it can differ much between functionals and between programs.", "The hull is built from a list of measured and predicted phases of these elements, in the same method. Most of those were relaxed by a learned potential and then loosely by DFT, which in a few left the potential's cell as it was.", "In our tests the cohesive energies of Th to Cm missed by up to 1 eV per atom.", "A label such as Br1 counts that element's sites, in the structure's order.", "The formation energy is relative to tetragonal Pa, H₂ molecules and solid Br₂.", "Our list of phases has no other structure of this formula, so none was compared.", "Few compounds of Pa have been made, so a missing competing phase is likelier than usual.", "Protactinium has no stable isotope, so this crystal is radioactive.", "Where empty 5f levels set the gap, that in r²SCAN+rVV10 can be far narrower than a hybrid functional's, and we haven't tested it against measurement.", "With spin–orbit coupling a gap in r²SCAN+rVV10 is usually too narrow, so it needn't be nearer the real one than the gap without."], "caution": "Some of these results are doubtful; see the notes after them.", "structure": {"cell": {"a": 6.769, "b": 6.909, "c": 7.349, "alpha": 86.94, "beta": 117.77, "gamma": 121.42}, "sites": [["Pa", "1a", 0, 0, 0], ["H", "1c", 0, 0.5, 0], ["Br", "2i", 0.1478, 0.4215, 0.2227], ["Br", "2i", 0.1496, 0.2316, 0.7385], ["Br", "2i", 0.4942, 0.1003, 0.2539]], "relaxed_in": "r²SCAN+rVV10", "before_relaxation": {"source": "a calculated one from the Alexandria database", "space_group": "P-1", "cell": {"a": 7.214, "b": 7.289, "c": 7.852, "alpha": 93.96, "beta": 110.8, "gamma": 118.75}, "sites": [["Pa", "1a", 0, 0, 0], ["H", "1c", 0, 0.5, 0], ["Br", "2i", 0.071, 0.3978, 0.1861], ["Br", "2i", 0.1947, 0.2021, 0.7821], ["Br", "2i", 0.4227, 0.1125, 0.2636]]}}, "values": {"formation_energy_eV_per_atom": -1.224, "energy_above_hull_meV_per_atom": 13, "cohesive_energy_eV_per_atom": 3.49, "band_gap_eV": 2.15, "gap_is_direct": true, "least_direct_gap_eV": 2.15, "density_g_per_cm3": 4.7, "volume_Å3_per_atom": 31.4, "magnetic_order": "none", "formation_energy_with_spin_orbit_eV_per_atom": -1.234, "band_gap_with_spin_orbit_eV": 1.98, "least_direct_gap_with_spin_orbit_eV": 1.99, "dimensions_of_bonding": 1, "is_polar": false, "nearest_neighbours_Å": {"H–Br": 1.71, "Pa–Br": 2.66}, "neighbours": {"Pa": "6 Br (4 at 2.66 and 2 at 2.85 Å) [PaBr₆ octahedron]", "H": "2 Br at 1.71 Å (180° apart)", "Br1": "1 H at 1.71 Å and 1 Pa at 2.85 Å", "Br2": "1 Pa at 2.66 Å", "Br3": "1 Pa at 2.66 Å"}, "lowest_mixture_of_other_formulas": [{"formula": "PaBr5", "space_group": "P2_1/c", "share_of_atoms": 0.75, "formation_energy_eV_per_atom": -1.562, "structure_is_from": "the Materials Project"}, {"formula": "HBr", "space_group": "Cmc2_1", "share_of_atoms": 0.25, "formation_energy_eV_per_atom": -0.264, "structure_is_from": "the Materials Project"}], "energy_above_that_mixture_meV_per_atom": 13}, "notes_on_the_results": {"notes": ["The crystal's relaxation moved far from the starting structure.", "The strongest bonds, judged by their lengths, form chains, and the shortest contact between those is Br–Br at 3.78 Å.", "No moments survive from a start with parallel spins.", "The band gap is direct, at the zone-boundary point k = (0.5, 0, 0). The valence bands are as high at a point near k = (−0.62, 0.25, 0.05), to within 0.01 eV. Here k is in the reciprocal axes of the conventional cell."]}, "run_times": {"relaxation_and_ground_state": ["The learned potential PET-MAD, first guess at the structure, which DFT may not use (8 atoms): 15 s on 4 vCPUs (AMD EPYC).", "r²SCAN+rVV10 single point, 3 runs (8 atoms): from 5 s (3×3×3 k-mesh) to 13 s (36 k-points, spin-polarised) on 4 vCPUs (AMD EPYC), summing to 28 s.", "r²SCAN+rVV10 relaxation, 7 runs (8 atoms): from 3 s (48 k-points, 2 steps) to 13 s (3×3×3 k-mesh, 7 steps) on 16 vCPUs, summing to 50 s.", "r²SCAN+rVV10 single point with band energies (8 atoms, 48 k-points, bands at 114 k-points): 7 s on 16 vCPUs (AMD EPYC).", "r²SCAN+rVV10 single point with band energies, 2 runs (8 atoms, 48 k-points): 8 s (bands at 30 k-points) and 9 s (bands at 37 k-points) on 4 vCPUs (AMD EPYC).", "r²SCAN+rVV10+SOC single point with band energies, 2 runs (8 atoms, 3×3×3 k-mesh): 4 s (bands at 13 k-points) and 4 s (with a search for the band edges over many further k-points) on 16 vCPUs (AMD EPYC).", "Together these used 21 vCPU-minutes."]}}